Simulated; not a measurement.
{"material": "amorphous Sb₄₆As₂₁Se₃₃", "nominal_atomic_percent": {"As": 21.0, "Sb": 46.0, "Se": 33.0}, "how_its_cells_were_made": "A learned potential (a NEP) cooled 6 melts of about 100 atoms (starting temperature 1200 K) at 0.7 to 2.1 K/ps, under 0.3 GPa, and another, PET-MAD, annealed them. VASP, in r²SCAN+rVV10 without spin, then relaxed each glass's atoms and volume at 0 K. The melts were cooled under a load, which was chosen to bring six trial glasses near their measured densities. So fast a quench leaves more disorder than a real glass has, and the composition may really crystallise or unmix.", "cells": 6, "density": {"method": "The volume that VASP's r²SCAN+rVV10 gave after the learned potential's quench.", "known_error": "It was about 4% under the measured density in 32 chalcogenide glasses and films.", "g_per_cm3": 5.52}, "thermal_conductivity": {"method": "Calculated by the harmonic theory of Allen and Feldman, in r²SCAN+rVV10 without spin, by our plane-wave PAW DFT code. That relaxed each cell's atoms again at its volume, to 0.003 eV/Å, and found its force constants by perturbation theory, at 300 eV and Γ. They were interpolated to 4×4×4 wavevectors, with the long-ranged forces of the Born charges. Those forces are left out in cells 2, 3, 5 and 6, where the filled and empty levels at that k-point, which may be a defect's, lie within 0.5 eV, and the levels there are smeared by 0.05 eV. A mode's diffusivity sums its couplings to the others by the heat flux, and we gave that sum's delta function a Gaussian's standard deviation of 0.33 to 0.36 meV, which is four spacings of the lower half of the modes. The modes have Bose–Einstein statistics, and the structure is frozen at every temperature. Anharmonicity, the long free paths of sound waves, any electrons' heat and a film's interfaces are left out.", "known_error": "It usually reads low, and it failed its check on changes. For about 35 chalcogenide glasses and films at room temperature, it gave a median of about 0.75 of the measured value, and 0.6 to 1.15 for eight in ten. Most bulk selenides read about 0.7, as did Ge₂Sb₂Te₅, the best-measured film, while one laboratory's films and two Te-rich glasses mostly read high. It followed the changes among bulk Ge–Ga–Se glasses, but among like tellurides it did worse than assuming none. Other temperatures are unchecked, and many such glasses soften or crystallise below 600 K.", "numerical_tests": "In tests on about ten chalcogenide cells, another k-point moved the value at 300 K by up to 4%, and the recommended 500 eV by about 1% at most. Leaving out the Born charges' forces lowered it by 2 to 6%. VASP's force constants, with our own sum, gave 7% more in one cell. Twice the atoms moved GeSe₂'s by −1 ± 3%.", "cautions": ["Some of these results are doubtful; see the notes after them."], "at_300_k_w_per_m_k": 0.169, "its_standard_error_over_the_cells": 0.004, "by_cell_at_300_k_w_per_m_k": {"1": 0.18, "2": 0.156, "3": 0.176, "4": 0.172, "5": 0.158, "6": 0.171}, "thermal_diffusivity_at_300_k_mm2_per_s": 0.124, "by_temperature_w_per_m_k": {"100 K": 0.155, "150 K": 0.163, "200 K": 0.166, "250 K": 0.168, "300 K": 0.169, "400 K": 0.17, "500 K": 0.17, "600 K": 0.17}, "notes_on_the_results": {"cautions": ["In cell 4, some interpolated modes away from Γ are imaginary, and are left out."]}}, "minimum_thermal_conductivity": {"method": "Cahill and Pohl's formula, for comparison, with the speeds of sound from Voigt's averages of VASP's r²SCAN+rVV10 elastic constants. For those a learned potential proposed how the ions follow a strain.", "known_error": "It reads high. For about 35 chalcogenides, the value at 300 K was a median 1.3 times the measured one, and 1.1 to 2.1 for eight in ten. Such cells' Young's moduli average about 14% under the measured ones, so the speeds are probably a little low.", "longitudinal_and_transverse_speeds_km_per_s": [2.49, 1.36], "at_300_k_w_per_m_k": 0.3, "at_high_temperature_w_per_m_k": 0.3}, "thermodynamics": {"method": "Our harmonic sums over the same r²SCAN+rVV10 modes of our DFT code, at constant volume.", "known_error": "They weren't checked against measurements. They leave out anharmonicity, expansion, the glass transition and the configurational entropy.", "heat_capacity_j_per_g_k": {"100 K": 0.196, "150 K": 0.224, "200 K": 0.237, "250 K": 0.243, "300 K": 0.246, "400 K": 0.25, "500 K": 0.252, "600 K": 0.253}, "vibrational_entropy_at_300_k_j_per_k_and_mole_of_atoms": 44.5, "zero_point_energy_mev_per_atom": 22.0}, "vibrations": {"method": "Our sums over the same harmonic r²SCAN+rVV10 modes and Allen–Feldman diffusivities of our DFT code, with the cells pooled. A participation ratio is 1 where all atoms share a mode's energy equally.", "known_error": "They weren't checked against measurements. In four cells of various glasses, VASP's wavenumbers agreed within about 5 cm⁻¹ (root mean square). So small a cell describes the lowest band poorly, and overstates a localised mode's participation ratio.", "columns": ["per cent of the modes", "their mean diffusivity in mm²/s", "per cent of the conductivity at 300 K", "their mean participation ratio at Γ", "per cent of the infrared intensity at Γ, by the Born charges of cells 1 and 4"], "by_wavenumber_per_cm": {"0 to 20": [2.3, 0.519, 10.1, 0.36, 0.7], "20 to 40": [9.1, 0.31, 23.6, 0.48, 2.6], "40 to 60": [12.8, 0.221, 23.4, 0.5, 4.4], "60 to 80": [12.9, 0.16, 17.0, 0.45, 7.3], "80 to 100": [10.8, 0.121, 10.8, 0.4, 10.3], "100 to 120": [6.9, 0.072, 4.0, 0.26, 9.6], "120 to 140": [4.5, 0.037, 1.3, 0.14, 7.0], "140 to 160": [7.5, 0.035, 2.1, 0.15, 14.2], "160 to 180": [8.6, 0.04, 2.7, 0.2, 20.2], "180 to 200": [11.3, 0.038, 3.4, 0.2, 13.9], "200 to 220": [8.3, 0.023, 1.5, 0.15, 6.6], "220 to 240": [3.5, 0.006, 0.1, 0.05, 2.2], "240 to 260": [1.5, 0.001, 0.0, 0.03, 0.7], "260 to 280": [0.1, 0.0, 0.0, 0.02, 0.3]}}, "notes_on_the_results": {"remarks": ["1 of the 6 melts showed Bragg peaks at first, and ended amorphous only when cooled again, faster."]}, "run_times": ["r²SCAN+rVV10 relaxation, perturbation theory with a field and Allen–Feldman sums in our DFT code, 2 runs (98 to 102 atoms): 947 to 1,317 s each on 16 vCPUs (AMD EPYC).", "r²SCAN+rVV10 relaxation, perturbation theory and Allen–Feldman sums in our DFT code, 4 runs (98 to 102 atoms): 838 to 1,203 s each on 16 vCPUs (AMD EPYC)."]}